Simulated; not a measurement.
{"formula": "Li3CeSb2", "space_group": "P-3m1", "property": "band gap", "method": {"name": "HSE06, without phonons or spin–orbit coupling", "program": "dft", "known_error": "We have no test on such magnets, and in our tests on 44 magnetic insulators of 3d metals HSE06 missed the measured gap by 0.7 eV on average."}, "notes": ["Whether the gap is direct is judged in the zone of the magnetic cell, which is twice as large as the crystal's primitive cell and folds its bands.", "Spin–orbit coupling, which is left out, splits a partly filled f shell, and may change this gap markedly.", "The remaining notes are on the crystal's structure and ground state.", "r²SCAN leaves the 4f electron of trivalent Ce at the Fermi level, which can make an insulator a metal. A partly filled 4f shell has several states in r²SCAN, and a calculation can end in one that is up to 0.1 eV per atom above the lowest.", "r²SCAN can choose the wrong magnetic order, or give one to a crystal that really has none."], "structure": {"cell": {"a": 4.619, "c": 7.419}, "sites": [["Li", "1a", 0, 0, 0], ["Li", "2d", "1/3", "2/3", 0.1426], ["Ce", "1b", 0, 0, 0.5], ["Sb", "2d", "1/3", "2/3", 0.7562]], "relaxed_in": "r²SCAN", "starting_structure": "a calculated one from the Materials Project"}, "values": {"band_gap_eV": 0.5, "gap_type": "indirect", "least_direct_gap_eV": 0.91, "band_gap_with_spin_orbit_eV": null}, "ground_state": {"method": "r²SCAN", "program": "dft", "energy_above_hull_meV_per_atom": 0, "band_gap_eV": 0.58, "band_gap_with_spin_orbit_eV": 0.51, "magnetic_order": "antiferromagnetic"}, "notes_on_the_results": {"notes": ["HSE06 with spin–orbit coupling isn't set up here for magnets. The change that the coupling makes in r²SCAN would leave a gap of 0.43 eV, but what it does to this partly filled shell there needn't hold in HSE06."]}, "run_times": {"this_property": ["HSE06 single point with band energies, 2 runs (12 atoms, 45 k-points, bands at 7 k-points, spin-polarised): 4.7 to 6.5 min each on 16 vCPUs (AMD EPYC).", "PBEsol+U single point, 2 runs (12 atoms, 8 k-points, spin-polarised): 7 to 55 s each on 4 vCPUs (AMD EPYC).", "PBEsol+U search for the lowest filling of the orbitals (12 atoms, 8 k-points, spin-polarised, light settings): 52 s on 4 vCPUs (AMD EPYC).", "Together these used 3.1 vCPU-hours."]}}